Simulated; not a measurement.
{"formula": "Na3AuS2", "space_group": "R-3c", "property": "dielectric response", "method": {"name": "r²SCAN perturbation theory, at 0 K", "program": "dft", "known_error": "In our tests against measurements, in r²SCAN, electronic permittivities under 5, in transition metals' compounds, were typically 10% off (4 crystals), and static ones under 20 were 4% off (85, mostly measured at room temperature)."}, "notes": ["The indices and the reflectance, at normal incidence, hold well below the gap and above the vibrations, and the polarisability is by Clausius and Mossotti's relation. A single permittivity is a mean over directions, and the single index and the reflectance follow from the mean electronic permittivity. The principal indices are listed lowest first, and the birefringence is their spread.", "Tensors have x along a and y in the plane of a and b, and a Born tensor is that of the atom at its site's listed position, with a row for each direction of the field.", "The listed frequencies are harmonic, at Γ and transverse, with each degenerate set given once. Stability away from Γ wasn't calculated.", "The values leave out spin–orbit coupling.", "The remaining notes are on the crystal's structure and ground state.", "The gap in r²SCAN is typically 20 to 30% too narrow, by our tests."], "caution": "Some of these results are doubtful; see the notes after them.", "values": {"static_permittivity": 7.26, "electronic_permittivity": 4.0, "ionic_permittivity": 3.26, "refractive_index": 2.0, "principal_refractive_indices": [1.86, 1.86, 2.252], "birefringence": 0.392, "reflectance_below_the_gap": 0.111, "electronic_polarisability_Å3_per_formula_unit": 16.6, "static_permittivity_tensor": [[6.25, 0, 0], [0, 6.25, 0], [0, 0, 9.28]], "electronic_permittivity_tensor": [[3.46, 0, 0], [0, 3.46, 0], [0, 0, 5.07]], "born_charges_e": [{"site": "Na", "mean": 1.09, "tensor": [[1.13, 0, 0], [0, 1.08, 0.06], [0, 0.16, 1.07]]}, {"site": "Au", "mean": 0.21, "tensor": [[-0.49, 0, 0], [0, -0.49, 0], [0, 0, 1.6]]}, {"site": "S", "mean": -1.74, "tensor": [[-1.41, 0, 0], [0, -1.41, 0], [0, 0, -2.41]]}], "infrared_active_frequencies_cm-1": [58, 103, 123, 128, 146, 153, 186, 204, 341], "permittivity_that_each_adds": [0.0, 0.11, 0.53, 0.02, 0.49, 0.16, 0.45, 1.12, 0.38], "other_optical_frequencies_cm-1": [73, 131, 135, 159, 161, 166, 167, 188, 191, 197, 351, 361, 362], "highest_polar_longitudinal_frequency_cm-1": 380}, "structure": {"cell": {"a": 7.591, "c": 16.68}, "sites": [["Na", "18e", 0.2837, 0, 0.25], ["Au", "6b", 0, 0, 0], ["S", "12c", 0, 0, 0.1384]], "relaxed_in": "r²SCAN", "starting_structure": "a measured one from the Crystallography Open Database"}, "ground_state": {"method": "r²SCAN", "program": "dft", "energy_above_hull_meV_per_atom": 0, "magnetic_order": "none"}, "notes_on_the_results": {"notes": ["The k-mesh may be coarse for the vibrations. It wasn't refined further, since a small error in their forces would change the static permittivity by under 4%.", "Of the 3.26 that the ions add to the mean permittivity, 1.12 comes from the vibration at 204 cm⁻¹ (kinetic energy 50% S and 49% Na), 0.53 from that at 123 cm⁻¹ (83% Na and 16% Au) and 0.49 from that at 146 cm⁻¹ (94% Na). The lowest vibration that adds 0.1 or more is at 103 cm⁻¹ (45% Na, 35% Au and 21% S), and adds 0.11. The polar vibrations' mean frequency, weighted by what each adds and taken over inverse squares, is 165 cm⁻¹.", "The lowest optical vibration's kinetic energy is 91% Au, and the highest one's 83% S and 17% Au.", "The structure's symmetry forbids piezoelectricity."]}, "run_times": {"this_property": ["r²SCAN DFPT Γ-point phonons, permittivity and Born charges with their ground state (12 atoms, 50 k-points, further k-points of its own for the field's response): 32 s on 16 vCPUs (AMD EPYC)."]}}